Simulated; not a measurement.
{"formula": "CaAg5Ga7", "space_group": "Imm2", "property": "Bader charges", "method": {"name": "r²SCAN, with Bader's analysis of the density", "program": "our DFT code", "known_error": "In our tests on over 100 crystals, our DFT code's and VASP's mean charges of an element differed by 0.01 e in the median, and by about 0.3 e at most, in perchlorates, where our DFT code's match a calculation with all the electrons."}, "notes": ["Sites are numbered by element in the order of the structure's list, and are given only where an element's atoms differ by 0.05 e or more.", "A Bader charge is not an oxidation state: in a salt it's usually smaller, and in an alloy it also counts how the atoms share the space.", "Our own script averages the atoms' charges, and gives any maximum of the density on a bond between two like atoms of a non-metal or metalloid to those atoms.", "Electrons between the atoms, as in an electride, count as an atom's unless the density has a maximum there."], "values": {"mean_charges_e": {"Ca": 1.4, "Ag": -0.32, "Ga": 0.03}, "charges_of_unlike_sites_e": {"Ga1": -0.02, "Ga2": -0.02, "Ga3": 0.04, "Ga4": 0.07, "Ga5": 0.03}, "mean_basin_volumes_Å3": {"Ca": 14.8, "Ag": 19.0, "Ga": 18.1}}, "structure": {"cell": {"a": 5.623, "b": 9.308, "c": 9.035}, "sites": [["Ca", "2a", 0, 0, 0], ["Ag", "2b", 0, 0.5, 0.2877], ["Ag", "8e", 0.249, 0.2559, 0.7457], ["Ga", "2a", 0, 0, 0.3585], ["Ga", "2a", 0, 0, 0.6463], ["Ga", "2b", 0, 0.5, 0.728], ["Ga", "4d", 0, 0.2898, 0.4942], ["Ga", "4d", 0, 0.3552, 0.0046]], "relaxed_in": "r²SCAN", "starting_structure": "a calculated one from the Alexandria database"}, "ground_state": {"method": "r²SCAN", "program": "our DFT code", "energy_above_hull_meV_per_atom": 72, "magnetic_order": "none"}, "run_times": {"this_property": ["Our DFT code, r²SCAN single point with Bader charges (13 atoms, 384 k-points): 23 s on 16 vCPUs (Intel Xeon)."]}}